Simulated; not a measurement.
{"formula": "Li3TlTiS4", "space_group": "P-43m", "property": "point defect", "of": {"defect": "Mg on Li's site"}, "method": {"name": "DD-RSH-CAM supercell at one k-point, with the atoms held where r²SCAN+rVV10 left them after a search in PBEsol, and corrected for its size", "program": "VASP 6.6.1, with our DFT code for the band gap and the permittivities, and pydefect 0.10.1 for the correction", "known_error": "Seventeen donors' levels were 0.19 eV from measured ones on average, but the six deeper than 0.1 eV were 0.4 off and the worst 1.7."}, "notes": ["Charges from +1 to −1 were calculated, in a supercell of 54 atoms whose images lie 10.5 Å apart. There, at one mean-value k-point, away from Γ, VASP relaxed eight defect structures with PBEsol, and then, with r²SCAN+rVV10, the best at each charge that the defect held. A relaxation stops, often at its first step in the second functional, once it is predicted to gain under 4 meV more in the first or 8 meV in the second, and that gain is counted. One that runs out of steps may have up to 50 meV left. The size correction (after Kumagai and Oba) uses a static permittivity of 7.6.", "Only the nearest neighbours are listed, so longer bonds may be left out.", "The remaining notes are on the crystal's structure and ground state.", "The gap in r²SCAN+rVV10 is typically 20 to 30% too narrow, by our tests."], "caution": "Some of these results are doubtful; see the notes after them.", "values": {"host_band_gap_eV": 4.6, "transition_levels": [{"charges": "+1/0", "above_valence_band_eV": 2.88, "below_conduction_band_eV": 1.72}]}, "structure": {"cell": {"a": 6.075}, "sites": [["Li", "3c", 0, 0.5, 0.5], ["Tl", "1a", 0, 0, 0], ["Ti", "1b", 0.5, 0.5, 0.5], ["S", "4e", 0.2869, 0.2869, 0.2869]], "relaxed_in": "r²SCAN+rVV10", "starting_structure": "a calculated one, made by putting other elements into a structure from the Materials Project or the Crystallography Open Database and relaxing it with the learned potential PET-OMat"}, "ground_state": {"method": "r²SCAN+rVV10", "program": "our DFT code", "energy_above_hull_meV_per_atom": 75, "magnetic_order": "none"}, "notes_on_the_results": {"notes": ["VASP then ran DD-RSH-CAM on three of the defect's structures and on the perfect cell, with the atoms held. Those are the states that were stable in r²SCAN or might become so, and the hybrid hasn't tested any other charge. The valence-band top is the perfect cell's highest level, moved by r²SCAN's step from its k-point to the true top, and the gap of 4.6 eV is DD-RSH-CAM's by our DFT code. These values leave out spin–orbit coupling, which narrows the ground state's gap by 0.07 eV. DD-RSH-CAM's share of exact exchange falls from 100% at short range to 23% at long range, which is the inverse of the crystal's electronic permittivity, and is half way between at 0.4 Å. Where a band edge is made of d levels whose shell isn't full, DD-RSH-CAM's gap can be far too wide: by 1 to 3 eV in the monoxides from MnO to NiO (Liu et al., 2020, J. Phys.: Condens. Matter 32, 015502). In our tests it is 0.7 eV too wide in TiO₂, whose shell is empty, and in LiCoO₂, whose cobalt has no moment, it is 6.5 eV where HSE06 gives 4.2.", "As the Fermi level rises through the gap, the defect's charge goes from +1 to 0. (+1/0) lies 2.88 eV above the valence-band top and 1.72 eV below the conduction-band bottom. No negative state was found to be stable in the gap.", "Counting from the valence-band top, the study from r²SCAN+rVV10's energies, in HSE06's gap of 3.6 eV, has (+1/0) at 2.77 eV. That puts (+1/0) 0.83 eV below HSE06's conduction-band bottom.", "At a charge of +1, it has 4 S at 2.49 Å and 2 Ti at 3.05 Å, where Li had 4 S at 2.53 Å and 2 Ti at 3.04 Å. At a charge of 0, with one unpaired electron and 97% of the atoms' spin on one Ti, it has 4 S at 2.47 Å and 2 Ti at 3.11 Å, where Li had 4 S at 2.53 Å and 2 Ti at 3.04 Å.", "At a charge of 0, DD-RSH-CAM leaves a force of 1.5 eV/Å, net of any in the perfect cell, on an atom, so that state might gain up to some tenths of an eV by relaxing.", "At a charge of −1 the extra electrons spread widely from each of the search's usual starting structures that settled in PBEsol, whose conduction band lies too low. So three distorted starting structures were relaxed again at a k-point where that band lies 0.16 eV higher. None gave a settled structure with those electrons localised in the gap. A DX centre isn't ruled out."]}, "run_times": {"this_property": ["Our DFT code, r²SCAN DFPT permittivity and Born charges with their ground state (9 atoms, 5×5×5 k-mesh, further k-points of its own for the field's response): 11 s on 16 vCPUs (Intel Xeon).", "Our DFT code, RPA@r²SCAN dielectric matrix at one q-point with its ground state (9 atoms, 4 k-points, 935 empty bands, 150 eV screening cutoff): 14 s on 16 vCPUs (Intel Xeon).", "Our DFT code, DD-RSH-CAM single point (9 atoms, 54 k-points): 32 s on 16 vCPUs (Intel Xeon).", "Our DFT code, DD-RSH-CAM's screened stand-in single point with band energies, 2 runs (9 atoms, 54 k-points, bands at 2 k-points): 46 to 62 s each on 16 vCPUs (Intel Xeon).", "Our DFT code, r²SCAN single point, 2 runs (9 atoms): 7 s (256 k-points) and 8 s (54 k-points) on 4 vCPUs (AMD EPYC).", "Our DFT code, r²SCAN single point with band energies, 3 runs (9 atoms): from 8 s (54 k-points, bands at 19 k-points) to 8 s (5×5×5 k-mesh, bands at 4 k-points) on 4 vCPUs, summing to 24 s.", "Our DFT code, HSE06 single point with band energies, 2 runs (9 atoms, 54 k-points): 23 s (bands at 2 k-points) and 30 s (bands at 1 k-point) on 16 vCPUs (Intel Xeon).", "Our DFT code, r²SCAN DFPT Γ-point phonons, permittivity and Born charges with their ground state (9 atoms, 5×5×5 k-mesh, further k-points of its own for the field's response): 20 s on 16 vCPUs (Intel Xeon).", "pydefect, finite-size charge corrections, 10 runs: 2 to 3 s each on 4 vCPUs (AMD EPYC), summing to 24 s.", "Its runs, timed or not, include those on the perfect crystal, and the semilocal search for the defect's structures."]}}